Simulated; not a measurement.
{"formula": "Mg3FeO6", "space_group": "R-3", "property": "a calculation that gave no result", "of": {"calculation": "magnetocrystalline anisotropy", "settings": {"functional": "r2SCAN", "self-consistent": false}}, "method": {"name": "magnetocrystalline anisotropy, for the crystal as relaxed in r²SCAN+U (U = 2.5 eV on Fe)", "program": "dft"}, "notes": ["The remaining notes are on the crystal's structure and ground state.", "r²SCAN+U can choose the wrong magnetic order, or give one to a crystal that really has none."], "caution": "The crystal's structure or ground state is in some doubt; see the notes after the results.", "structure": {"cell": {"a": 8.449, "c": 9.957}, "sites": [["Mg", "18f", 0.0418, 0.2657, 0.2028], ["Fe", "3a", 0, 0, 0], ["Fe", "3b", 0, 0, 0.5], ["O", "18f", 0.0275, 0.1969, 0.4005], ["O", "18f", 0.0276, 0.1854, 0.8884]], "relaxed_in": "r²SCAN+U (U = 2.5 eV on Fe)", "starting_structure": "a calculated one from the Open Quantum Materials Database"}, "ground_state": {"method": "r²SCAN+U", "program": "dft", "energy_above_hull_meV_per_atom": 186, "magnetic_order": "ferromagnetic"}, "notes_on_the_results": {"notes": ["The anisotropy is not settled, since the spins' response to spin–orbit coupling comes out unstable. An unstable response may be the method's fault, or the calculated collinear order may be no minimum.", "The remaining notes are on the crystal's structure and ground state.", "The gap depends on the magnetic order: on the k-points of the final runs in r²SCAN+U, an order with opposed spins at +5.6 meV per Fe has a gap of about 0.3 eV, where the given order has none.", "The Fe ions lie on a symmetry axis and, by a rough count from the net moment, may have their d level partly filled. Uniform strains that split it led to no clearly lower state, but no run started from a Jahn–Teller distortion that alternates from ion to ion. So r²SCAN+U could have missed a gap that needs such a distortion, or an order of the orbitals or charges.", "The crystal comes out as a metal with its U, which suits insulators: a U favours moments, and an order of charges or orbitals that would open a gap can be missed."]}, "run_times": {"this_calculation": ["r²SCAN single point with force-theorem magnetic anisotropy, stopped by an error, 3 runs (20 atoms, 200 k-points, spin-polarised): 64 s to 2.2 min each on 16 vCPUs (Intel Xeon), summing to 5.0 min."]}}